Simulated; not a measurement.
{"formula": "Ba3MgTa2O9", "space_group": "P-3m1", "property": "point defect", "of": {"defect": "Fe on Mg's site"}, "method": {"name": "r²SCAN supercell at one k-point, searched from several starting structures in PBEsol, relaxed in VASP, given its energies by single points in our DFT code, corrected for its size, and set against HSE06's band edges", "program": "VASP 6.6.1 for the supercells' structures, with our DFT code for their energies, our DFT code for the band edges and the permittivity, and pydefect 0.10.1 for the correction", "known_error": "Twenty-nine levels of Ti to Cu, nearly all in tetrahedral semiconductors, were 0.2 eV from measured ones on average, but both in gaps of over 3.5 eV were 0.8 too high; formation energies were 0.5 eV off for Schottky and Frenkel pairs, nearly all in halides, and a like calculation of neutral oxygen vacancies was 0.8 eV off. All those tests but the oxygen vacancies' had VASP's energies for the supercells, and not our DFT code's. The cells weren't relaxed again in our DFT code, which would usually change the energies only slightly. A capture's relaxation and emission peak are more sensitive to that."}, "notes": ["Charges from +4 to −2 were calculated, in a supercell of 90 atoms whose images lie 10.0 Å apart. There, at one mean-value k-point, away from Γ, VASP relaxed 35 defect structures with PBEsol, and then, with r²SCAN, the best at each charge that the defect held. A relaxation stops, often at its first step in the second functional, once it is predicted to gain under 4 meV more in the first or 8 meV in the second, and that gain is counted. One that runs out of steps may have up to 50 meV left. The size correction (after Kumagai and Oba) uses a static permittivity of 23 to 30 by axis.", "The remaining notes are on the crystal's structure and ground state.", "In a wide-gap oxide of Ti, V, Nb, Ta, Mo or W, the gap in r²SCAN is typically 0 to 15% below the measured edge of absorption, by our tests."], "caution": "Some of these results are doubtful; see the notes after them.", "structure": {"cell": {"a": 5.781, "c": 7.103}, "sites": [["Ba", "1a", 0, 0, 0], ["Ba", "2d", "1/3", "2/3", 0.3363], ["Mg", "1b", 0, 0, 0.5], ["Ta", "2d", "1/3", "2/3", 0.823], ["O", "3e", 0.5, 0, 0], ["O", "6i", 0.1719, 0.8281, 0.6752]], "relaxed_in": "r²SCAN", "starting_structure": "a measured one from the Crystallography Open Database"}, "values": {"host_band_gap_eV": 4.86, "stable_charges": [3, 1, 0, -1], "further_charges_may_be_stable": true, "transition_levels": [{"charges": "+3/+1", "above_valence_band_eV": 1.22, "below_conduction_band_eV": 3.63}, {"charges": "+1/0", "above_valence_band_eV": 3.17, "below_conduction_band_eV": 1.69}, {"charges": "0/-1", "above_valence_band_eV": 4.5, "below_conduction_band_eV": 0.36}], "formation_energy_with_fermi_level_at_valence_band_top_eV": {"+4": -5.43, "+3": -5.61, "+2": -4.31, "+1": -3.17, "0": 0.0, "-1": 4.5, "-2": 9.53}, "formation_energy_with_fermi_level_in_mid_gap_eV": -0.74, "growth_for_these_energies": {"favours_the_defect": "most", "chemical_potentials_from_elements_at_0_K_eV": {"Fe": -0.14, "Mg": -3.72}, "in_equilibrium_with": ["solid Ba₃FeTa₂O₉ (structure by analogy)"]}, "unpaired_electrons": {"+3": 3, "+1": 5, "0": 4, "-1": 3}, "capture_of_a_carrier": {"charge_before": 0, "captures": "hole", "zero_phonon_line_eV": 3.17, "relaxation_energy_eV": 0.81, "mean_phonon_energy_meV": 83, "huang_rhys_factor": 9.7, "classical_barrier_to_nonradiative_capture_eV": 1.72, "emission_peak_if_radiative_eV": 2.36, "emission_width_at_300_K_eV": 0.64}}, "ground_state": {"method": "r²SCAN", "program": "our DFT code", "energy_above_hull_meV_per_atom": 0, "magnetic_order": "none"}, "notes_on_the_results": {"notes": ["Aligned by the mean electrostatic potential, HSE06's valence-band top lies 0.75 eV below r²SCAN's, and its conduction-band bottom 0.28 eV above r²SCAN's, whose gap is 3.83 eV with the supercell's settings. These values leave out spin–orbit coupling, which narrows the ground state's gap by 0.09 eV. Unless it is said below, a deep level stays put while those edges move, so its depth changes by that edge's shift.", "The formation energies and levels are from single points in our DFT code with r²SCAN, at the same k-point, on the structures that VASP relaxed: the perfect cell's and the defect's at charges of +4, +3, +2, +1, 0, −1 and −2. The elements' energies are our DFT code's too, as the chemical potentials are. The structures, the spins, the orbitals that decide which states count and the relaxation that follows a capture are VASP's. So are r²SCAN's own gap and band edges above, and the energy by which the perfect crystal traps a carrier, which therefore compares only roughly with the energies here.", "The level (+3/+1) takes more than one electron at once, but there the charge +2 lies 0.08 eV higher, so near that a negative U isn't shown.", "At a charge of 0, with four unpaired electrons and 92% of the atoms' spin on one Fe, it has 6 O at 2.10 to 2.15 Å, where Mg had 6 O at 2.12 Å. At a charge of −1, with three unpaired electrons and 81% of the atoms' spin on one Fe, it has 6 O at 2.14 Å, where Mg had 6 O at 2.12 Å. At a charge of +1, with five unpaired electrons and 85% of the atoms' spin on one Fe, it has 6 O at 2.07 Å, where Mg had 6 O at 2.12 Å. At a charge of +3, with three unpaired electrons and 88% of the atoms' spin on one Fe, it has 6 O at 1.93 Å, where Mg had 6 O at 2.12 Å.", "At a charge of 0 the defect can capture a hole from the valence-band top, which frees 3.17 eV. The atoms then move, by 1.2 amu^½ Å in mass-weighted distance, and give 0.81 eV to phonons, so the emission peaks at 2.36 eV. Of that relaxation, 0.34 eV is the correction for the cell's size, mostly for the ions' polarisation beyond it. The motion and its forces are only those within the cell. By the forces that set off that motion, the phonons' mean energy is 83 meV, and so the Huang–Rhys factor is 9.7. That makes the band 0.61 eV wide at half its height in the cold, and 0.64 eV at 300 K. The two states' parabolas cross 1.7 eV up, which is the classical barrier to capture without light. Any error in HSE06's gap passes into these energies. Stiff modes rule the phonons' mean energy, so the Huang–Rhys factor is a lower bound. This isn't the light of a transition within Fe's own d or f shells, which wasn't calculated. The hole is taken from its band's edge, though by this method it first traps itself in this crystal, by 0.50 eV, which would lower the zero-phonon line by as much. In our tests in GaN, this method's emission peaks were 0.15 to 0.9 eV too low.", "At a charge of +2 at least one starting structure didn't settle, or rearranged the whole cell, and is left out. Where Fe has a partly filled d or f shell, its levels are less sure, since r²SCAN misplaces such a shell.", "O₂ is taken as no richer than at 1000 K and 1 bar, and all else is at 0 K. With the Fermi level less than 3.17 eV above the valence-band top, or less than 0.35 eV below the conduction-band bottom, its energy is below zero, so it would form until it had pushed the Fermi level back.", "At a charge of +4 and −2, where it isn't stable, the last carriers may be the band's own, which only so small a cell holds near the defect. An electron that might trap itself beside it wasn't sought. Only the nearest neighbours are listed, so longer bonds may be left out. In such a compound of Ta, HSE06's gap may be too wide as well as too narrow, and the levels' depths err with it. The edges' error also passes into the formation energies of charged states, and of those with a shallow or localised carrier."]}, "run_times": {"this_property": ["Our DFT code, r²SCAN single point (15 atoms, 4×4×4 k-mesh): 9 s on 4 vCPUs (AMD EPYC).", "Our DFT code, HSE06 single point with band energies (15 atoms, 36 k-points, bands at 1 k-point): 26 s on 16 vCPUs (AMD EPYC).", "Our DFT code, r²SCAN single point with band energies (15 atoms, 100 k-points, bands at 4 k-points): 12 s on 4 vCPUs (AMD EPYC).", "Our DFT code, r²SCAN DFPT Γ-point phonons, permittivity and Born charges with their ground state (15 atoms, 4×4×4 k-mesh, further k-points of its own for the field's response): 30 s on 16 vCPUs (AMD EPYC).", "pydefect, finite-size charge corrections, 37 runs: 2 to 4 s each on 4 vCPUs (AMD EPYC), summing to 93 s.", "Our DFT code, r²SCAN single point, 8 runs (90 atoms, 1 k-point): from 27 s to 3.0 min (spin-polarised, charged cell) on 4 vCPUs (Intel Xeon), summing to 13 min.", "Its runs, timed or not, include those on the perfect crystal, and any on an element, but not those behind its hull of competing phases."]}}